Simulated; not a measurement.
{"formula": "PrZnGa", "space_group": "P6_3/mmc", "property": "plasma frequency and Fermi velocity", "method": {"name": "r²SCAN", "program": "Our DFT code and BoltzTraP2 26.3.1", "known_error": "In our tests on 28 metals, its plasma frequencies missed the measured ones by 13% in the median and were mostly too high, most of all in the magnets Fe and FeSn, at 1.7 and 2.6 times the measured."}, "notes": ["BoltzTraP2 interpolated the bands from 336 irreducible k-points. The sums over the Fermi surface are at 300 K, without spin–orbit coupling. The plasma frequency is Drude's, unscreened. All electrons are taken to have one mean free path λ, which isn't calculated. Correlations that make electrons heavier are left out.", "The remaining notes are on the crystal's structure and ground state.", "A real form can lie above another if it is made at high pressure or temperature. DFT can also misrank two forms, as r²SCAN puts rutile above anatase, and hcp Co above bcc.", "Pr is calculated as trivalent, with its 4f electrons held in the core, so their moment and levels are left out. Its PAW file is pslibrary's, regenerated with an added f projector that was set by agreement with VASP."], "caution": "The crystal's structure or ground state is in some doubt; see the notes after the results.", "structure": {"cell": {"a": 4.451, "c": 7.843}, "sites": [["Pr", "2a", 0, 0, 0], ["Zn", "2c", "1/3", "2/3", 0.25], ["Ga", "2d", "1/3", "2/3", 0.75]], "relaxed_in": "r²SCAN", "starting_structure": "a calculated one from the Materials Project"}, "values": {"plasma_frequency_eV": 3.28, "rms_fermi_velocity_1e5_m_per_s": 4.89, "resistivity_times_mean_free_path_1e-16_ohm_m2": 26.5, "lowest_plasma_frequency_eV": 2.05, "highest_plasma_frequency_eV": 3.74, "resistivity_times_mean_free_path_along_best_axis_1e-16_ohm_m2": 22.2, "resistivity_times_mean_free_path_along_worst_axis_1e-16_ohm_m2": 43.4}, "ground_state": {"method": "r²SCAN", "program": "our DFT code", "energy_above_hull_meV_per_atom": 17, "magnetic_order_without_4f_moments": "none"}, "repeats": [{"of": "a sum over the Fermi surface", "report": ["Fermi surface at 300 K, on the structure that our DFT code relaxed, by BoltzTraP2 on VASP's bands in r²SCAN without spin–orbit coupling.", "The plasma frequency is 3.61 eV in the ab plane and 1.98 along c, with a root mean square of 3.16. The root-mean-square velocity is 4.65 × 10⁵ m/s.", "With one mean free path for all electrons, the resistivity times that path is 22.7 × 10⁻¹⁶ Ω m² in the ab plane and 43.3 along c, with a harmonic mean of 27.0.", "Each run chooses its own uniform k-mesh, which here has 38,663 points, so part of any difference from another run may be the mesh's.", "The f projector that our DFT code uses for Pr was set by agreement with VASP, so the two codes aren't wholly independent here."], "run_times": {"this_calculation": ["BoltzTraP2, band interpolation and Boltzmann transport, 5 runs (6 atoms, 6 bands): from 6 s (135 irreducible k-points) to 37 s (1,932 irreducible k-points) on 4 vCPUs (Intel Xeon), summing to 68 s."]}}], "notes_on_the_results": {"notes": ["The plasma frequency is 3.74 eV in the ab plane and 2.05 along c, with a root mean square of 3.28.", "The resistivity times λ is 22.2 × 10⁻¹⁶ Ω m² in the ab plane and 43.4 along c, with a harmonic mean of 26.5.", "The remaining notes are on the crystal's structure and ground state.", "The crystal lies 17 meV per atom above another structure of this formula, one built by analogy with a form of ErZnGa, in space group P6_3mc."]}, "run_times": {"this_property": ["Our DFT code, r²SCAN single point with band energies, 2 runs (6 atoms, 405 k-points): 11 s (bands at 64 k-points) and 13 s (bands at 135 k-points) on 4 vCPUs (AMD EPYC).", "Our DFT code, r²SCAN single point with band energies, 3 runs (6 atoms, 405 k-points): from 8 s (bands at 336 k-points) to 9 s (bands at 320 k-points) on 16 vCPUs (AMD EPYC), summing to 26 s.", "BoltzTraP2, band interpolation and Boltzmann transport, 3 runs (6 atoms, 6 bands): from 6 s (135 irreducible k-points) to 8 s (336 irreducible k-points) on 4 vCPUs (Intel Xeon), summing to 21 s.", "Together these used 9.9 vCPU-minutes."]}}